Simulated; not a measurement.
{"formula": "CaScNi10", "space_group": "Pmmm", "property": "electric field gradients and quadrupole couplings", "method": {"name": "r²SCAN", "program": "our DFT code", "known_error": "In our tests on 74 crystals, none a known magnet or with a U, 83 quadrupole couplings lay typically 10% from the measured ones, but small ones can be far off, and in four salts with nearly degenerate d orbitals Fe's Mössbauer splittings were mostly 1.6 to 3 times too large."}, "notes": ["The gradients are for atoms at rest. Vzz is the tensor's principal value of largest size. A coupling is the size of eQVzz/h, for the isotope's tabulated quadrupole moment Q (Stone, IAEA, INDC(NDS)-0833, 2021). A site's number counts its element's sites in the structure's order.", "The gradients are those of the magnetic state, whose order, uneven filling of the orbitals or slight distortion can give a site a gradient or an asymmetry that the structure's symmetry forbids. Where it makes a site's atoms differ, the largest is given. An NQR line leaves out the hyperfine field of that order, which would split it.", "The remaining notes are on the crystal's structure and ground state.", "r²SCAN can give a metal moments that are too large, or that the real one lacks, and can choose the wrong order."], "caution": "Some of these results are doubtful; see the notes after them.", "structure": {"cell": {"a": 3.907, "b": 4.788, "c": 8.299}, "sites": [["Ca", "1a", 0, 0, 0], ["Sc", "1g", 0, 0.5, 0.5], ["Ni", "1d", 0.5, 0, 0.5], ["Ni", "1f", 0.5, 0.5, 0], ["Ni", "2q", 0, 0, 0.3408], ["Ni", "2r", 0, 0.5, 0.1768], ["Ni", "4v", 0.5, 0.2538, 0.2567]], "relaxed_in": "r²SCAN", "starting_structure": "a calculated one, made by putting other elements into a structure from the Materials Project or the Crystallography Open Database and relaxing it with the learned potential PET-OMat"}, "values": {"sites": {"Ca": {"Vzz_1e21_V_per_m2": 2.42, "asymmetry": 0.05, "isotope": "43Ca", "quadrupole_coupling_size_MHz": 2.38, "highest_NQR_line_MHz": 0.511}, "Sc": {"Vzz_1e21_V_per_m2": 3.85, "asymmetry": 0.08, "Vzz_axis": "along a", "isotope": "45Sc", "quadrupole_coupling_size_MHz": 20.5, "highest_NQR_line_MHz": 4.39}, "Ni1": {"Vzz_1e21_V_per_m2": 0.93, "asymmetry": 0.32, "isotope": "61Ni", "quadrupole_coupling_size_MHz": 3.65, "highest_NQR_line_MHz": 1.86}, "Ni2": {"Vzz_1e21_V_per_m2": 0.8, "asymmetry": 0.68, "isotope": "61Ni", "quadrupole_coupling_size_MHz": 3.11, "highest_NQR_line_MHz": 1.67}, "Ni3": {"Vzz_1e21_V_per_m2": 1.49, "asymmetry": 0.19, "isotope": "61Ni", "quadrupole_coupling_size_MHz": 5.82, "highest_NQR_line_MHz": 2.93}, "Ni4": {"Vzz_1e21_V_per_m2": 0.63, "asymmetry": 0.95, "isotope": "61Ni", "quadrupole_coupling_size_MHz": 2.46, "highest_NQR_line_MHz": 1.4}, "Ni5": {"Vzz_1e21_V_per_m2": 0.9, "asymmetry": 0.51, "isotope": "61Ni", "quadrupole_coupling_size_MHz": 3.53, "highest_NQR_line_MHz": 1.84}}}, "ground_state": {"method": "r²SCAN", "program": "our DFT code", "energy_above_hull_meV_per_atom": 8, "magnetic_order": "ferromagnetic"}, "notes_on_the_results": {"notes": ["The gradient at Ni1, Ni2, Ni3, Ni4 and Ni5 is less sure than the known error says. In our repeats of gradients over 0.3 × 10²¹ V/m² that passed our other checks, our DFT code's and VASP's sizes differed by over a quarter at 17 of 48 sites of Ni and 12 of 44 of Ir, against 4% of all others.", "At Ca, Ni1, Ni2, Ni3, Ni4 and Ni5, a coarser mesh of k-points may change the gradient by up to a quarter, or by 0.04 × 10²¹ V/m² where it is small.", "Where the asymmetry is near 1, Vzz's sign and axis say little."]}, "run_times": {"this_property": ["Our DFT code, r²SCAN single point with electric field gradients, 2 runs (12 atoms, spin-polarised): 55 s (576 k-points) and 83 s (1,200 k-points) on 16 vCPUs (AMD EPYC)."]}}